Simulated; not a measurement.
{"subject": "Diffusion of Nb in place of Si, with one Si vacancy, along the Σ5 (310)[001] symmetric tilt boundary of NiSi2 (fluorite)", "series": ["Vacancies, alone or with a guest, diffusing along the Σ5 (310)[001] symmetric tilt boundary of NiSi2 (fluorite), in which the moving element changes", "Diffusion of Nb in place of Si, with one Si vacancy, along grain boundaries of NiSi2 (fluorite), in which the boundary changes"], "method": "Plane-wave PAW r²SCAN, at a cutoff of 480 eV, with no spin–orbit coupling, zero-point energy, tunnelling or entropy. The periodic cell has 168 sites and one defect, 10.1 Å from its images. Its size is fixed, as are the atoms at its second boundary, 12.3 Å away. The perfect crystal's cell has 96 sites, and meshes that are about as dense. A learned potential proposed the defect's forms and the hops between them, some of several atoms at once, within about 4.5 Å of the boundary. An optimiser of ours then relaxed on r²SCAN's forces the forms that might be lowest, and the forms and saddles of the lowest routes, aiming at 0.03 eV/Å, on 4 k-points and with a Gaussian smearing of 0.25 eV. Those runs had no spin. It passed by those of the host's hops that the potential, corrected by the case's DFT results, put about 0.3 eV or more under their route's top. Hops in which atoms pass from site to site in a ring round the cell, or that take an antisite about half its width from the rest of the defect, were left out. Each relaxed hop was traced from end to end, in steps that move no atom by more than about 1 Å, so a short one may have no points but its ends and its top. No frequencies were calculated. Each energy is a single point on 28 k-points, with a search for lower electronic states, extrapolated from a smearing of 0.15 eV. There the program solves a few k-points and interpolates to the rest, and the search's trials take a coarser mesh. The other methods are such single points on r²SCAN's deciding structures, on 28 k-points, scaled to their own volume of NiSi2: PBEsol (360 eV, lengths × 1.0007) and RPBE (360 eV, lengths × 1.0174). Lengths, charges and moments are r²SCAN's. A route is a chain of hops that carries Nb on without end, at least partly along the named direction, and its migration barrier is its highest point over that defect's lowest form. A guest and its vacancy or extra atom travel together, within about half the cell's width, so routes on which they part are left out. Of the host's atoms only Si was sent from site to site, so forms and routes with antisites weren't sought, though any that turned up count. They could raise or lower the barrier. Each migration barrier counts from the lowest state in its own cell, so where the boundary binds the mover it can have a higher one than the crystal and still carry more.", "known_errors": "In random cases without a gap, a second search, twice as hard and on another potential, changed the easiest direction's value by 0.03 eV on average (2% of the mean value), and by over 0.1 eV in 4 of 32, and the other direction's by 0.02 eV on average (1% of the mean value), and by over 0.1 eV in 3 of 32. In tests, mostly of metals' grain boundaries, a new search in a cell of about twice the area changed the easiest direction's value by 0.15 eV on average (8% of the mean value), and by over 0.1 eV in 7 of 12, and the other direction's by 0.13 eV on average (6% of the mean value), and by over 0.1 eV in 3 of 11. One ordered boundary or interface at 0 K isn't a real one, which is more disordered and has many routes. ", "lab_check": "Too few measurements could be compared to pass or fail our migration barriers in conducting compounds. The mean error of r²SCAN was 1.56 eV for 3 loosely measured activation energies of guests in films of TiN (205% of their size, with all of ours too high). Such measurements disagree widely, and a film may have open gaps between its grains.", "clean_boundary": {"method": "r²SCAN", "crystal": "fluorite", "sigma": 5, "disorientation_deg": 36.87, "energy_J_m2": 0.841, "excess_volume_A": 0.36, "roomiest_hole_radius_A": 2.58, "roomiest_hole_radius_in_the_bulk_A": 2.33, "repeat_in_coincidence_cells": 1, "found_by": "A search of 4,698 trials on interatomic potentials, ranked by the learned PET-MAD, varied the grains' slide, the boundary's number of atoms and its repeat, at the crystal's composition. r²SCAN relaxed the lowest candidates, and this is the lowest of those that ended soundly, or the simplest that ties with it."}, "doubts": ["At the boundary a lone Si vacancy's lowest form has antisites in r²SCAN. Those weren't sought systematically beside the guest, so the pair may be only metastable, and its values don't compare with that vacancy's."], "in_the_perfect_crystal": [{"defect": "Nb in place of Si, with one Si vacancy", "searched": {"PET-MAD": {"starts": 109, "forms": 13, "paths": 64}, "r²SCAN": {"forms": 3, "paths": 2, "further_tops_looked_at": 1}}, "forms": [{"form": "A", "Nb": {"neighbours_A": {"Si": [2.48, 2.48, 2.48, 2.48, 2.48, 2.48], "Ni": [2.79, 2.79, 2.79, 2.79, 2.79, 2.79]}, "next_atom_beyond_those_A": 4.38, "Voronoi_volume_A3": 13.9, "from_the_nearest_Si_site_A": 2.33, "Bader_charge_e": 0.95}, "emptiest_Si_site_before_it_was_emptied": {"neighbours_A": {"Ni": [2.33, 2.33, 2.33, 2.33], "Si": [2.69, 2.69, 2.69, 2.69, 2.69, 2.69]}, "next_atom_beyond_those_A": 3.81, "Voronoi_volume_A3": 14.0}, "nearest_atom_to_that_site_now_A": 2.33, "Nb_to_that_A": 2.33, "over_the_lowest_form_eV": {"r²SCAN": 0.0}}, {"form": "B", "Nb": {"neighbours_A": {"Ni": [2.4, 2.45, 2.45, 2.47], "Si": [2.7, 2.7, 2.72, 2.72, 2.72, 2.73]}, "next_atom_beyond_those_A": 3.83, "Voronoi_volume_A3": 15.0, "from_the_nearest_Si_site_A": 0.03, "Bader_charge_e": 1.19}, "emptiest_Si_site_before_it_was_emptied": {"neighbours_A": {"Ni": [2.33, 2.33, 2.33, 2.33], "Si": [2.69, 2.69, 2.69, 2.69, 2.69, 2.69]}, "next_atom_beyond_those_A": 3.81, "Voronoi_volume_A3": 14.0}, "nearest_atom_to_that_site_now_A": 2.42, "Nb_to_that_A": 3.78, "over_the_lowest_form_eV": {"r²SCAN": 0.54}}, {"form": "C", "Nb": {"neighbours_A": {"Ni": [2.41, 2.41, 2.49, 2.49], "Si": [2.72, 2.73, 2.73, 2.73, 2.84]}, "next_atom_beyond_those_A": 3.62, "Voronoi_volume_A3": 16.7, "from_the_nearest_Si_site_A": 0.18, "Bader_charge_e": 1.23}, "emptiest_Si_site_before_it_was_emptied": {"neighbours_A": {"Ni": [2.33, 2.33, 2.33, 2.33], "Si": [2.69, 2.69, 2.69, 2.69, 2.69, 2.69]}, "next_atom_beyond_those_A": 3.81, "Voronoi_volume_A3": 14.0}, "nearest_atom_to_that_site_now_A": 2.43, "Nb_to_that_A": 2.51, "over_the_lowest_form_eV": {"r²SCAN": 0.83}}], "main_hops": [{"hop": 1, "between_forms": ["C", "C"], "atoms_that_move_A": [["Nb", 2.32]], "Nb_at_the_top": {"neighbours_A": {"Ni": [2.35, 2.35]}, "next_atom_beyond_those_A": 2.84, "Voronoi_volume_A3": 17.9, "Bader_charge_e": 1.25, "moment_muB": 0.75}, "top_over_its_two_ends_eV": {"r²SCAN": [0.53, 0.53]}, "top_over_the_lowest_form_eV": {"r²SCAN": 1.37}}, {"hop": 2, "between_forms": ["B", "C"], "atoms_that_move_A": [["Si", 2.51]], "Si_at_the_top": {"neighbours_A": {"Ni": [2.19, 2.22]}, "next_atom_beyond_those_A": 2.56, "Voronoi_volume_A3": 17.2, "Bader_charge_e": 0.33}, "top_over_its_two_ends_eV": {"r²SCAN": [1.21, 0.92]}, "top_over_the_lowest_form_eV": {"r²SCAN": 1.75}}], "lowest_route_in_any_direction": {"hops_in_a_repeat": 10, "repeat_A": 5.38, "highest_hop": 2, "migration_barrier_eV": {"r²SCAN": 1.75, "PBEsol": 1.55, "RPBE": 1.63}}}], "at_the_boundary": [{"defect": "Nb in place of Si, with one Si vacancy", "searched": {"PET-MAD": {"starts": 662, "forms": 482, "paths": 801}, "r²SCAN": {"forms": 39, "paths": 27, "further_tops_looked_at": 56}}, "forms": [{"form": "A", "Nb": {"height_A": 0.92, "neighbours_A": {"Si": [2.47, 2.52, 2.53, 2.54, 2.56, 2.57, 2.57], "Ni": [2.76, 2.81, 2.82, 2.83, 2.87, 2.99]}, "next_atom_beyond_those_A": 4.32, "Voronoi_volume_A3": 13.2, "from_the_nearest_Si_site_A": 2.2, "Bader_charge_e": 0.99}, "emptiest_Si_site_before_it_was_emptied": {"height_A": 1.16, "neighbours_A": {"Ni": [2.29, 2.35, 2.35], "Si": [2.47, 2.52, 2.66, 2.71]}, "next_atom_beyond_those_A": 2.92, "Voronoi_volume_A3": 16.0}, "nearest_atom_to_that_site_now_A": 2.31, "Nb_to_that_A": 4.52, "host_atoms_well_off_their_sites": 1, "over_the_lowest_form_eV": {"r²SCAN": 0.0}}, {"form": "B", "Nb": {"height_A": 0.15, "neighbours_A": {"Si": [2.51, 2.54, 2.59, 2.6, 2.67, 2.72, 3.0, 3.17], "Ni": [2.59, 2.83, 2.9, 3.0]}, "next_atom_beyond_those_A": 3.53, "Voronoi_volume_A3": 16.1, "from_the_nearest_Si_site_A": 2.33, "Bader_charge_e": 1.05}, "emptiest_Si_site_before_it_was_emptied": {"height_A": 0.97, "neighbours_A": {"Ni": [2.32, 2.33, 2.34], "Si": [2.41, 2.52, 2.63, 2.64, 2.76, 2.89]}, "next_atom_beyond_those_A": 3.64, "Voronoi_volume_A3": 14.8}, "nearest_atom_to_that_site_now_A": 2.26, "Nb_to_that_A": 2.5, "host_atoms_well_off_their_sites": 1, "over_the_lowest_form_eV": {"r²SCAN": 0.42}}, {"form": "C", "Nb": {"height_A": 0.28, "neighbours_A": {"Si": [2.49, 2.52, 2.93, 2.95, 3.0, 3.0, 3.16], "Ni": [2.66, 2.82, 2.97, 3.01]}, "next_atom_beyond_those_A": 3.56, "Voronoi_volume_A3": 18.4, "from_the_nearest_Si_site_A": 1.17, "Bader_charge_e": 1.13}, "emptiest_Si_site_before_it_was_emptied": {"height_A": 0.09, "neighbours_A": {"Ni": [2.19], "Si": [2.37, 2.38, 2.41, 2.48]}, "next_atom_beyond_those_A": 3.05, "Voronoi_volume_A3": 16.1}, "nearest_atom_to_that_site_now_A": 1.34, "Nb_to_that_A": 1.34, "host_atoms_well_off_their_sites": 1, "over_the_lowest_form_eV": {"r²SCAN": 0.73}}, {"form": "D", "Nb": {"height_A": 0.87, "neighbours_A": {"Si": [2.52, 2.76, 2.8, 3.03], "Ni": [2.53, 2.71, 2.9, 3.0, 3.12]}, "next_atom_beyond_those_A": 3.17, "Voronoi_volume_A3": 18.2, "from_the_nearest_Si_site_A": 1.12, "Bader_charge_e": 1.23}, "emptiest_Si_site_before_it_was_emptied": {"height_A": 2.14, "neighbours_A": {"Ni": [2.26, 2.27, 2.28], "Si": [2.37, 2.61, 2.66, 2.66, 2.72, 2.73]}, "next_atom_beyond_those_A": 3.46, "Voronoi_volume_A3": 14.0}, "nearest_atom_to_that_site_now_A": 1.29, "Nb_to_that_A": 1.29, "over_the_lowest_form_eV": {"r²SCAN": 0.83}}, {"form": "E", "Nb": {"height_A": 0.03, "neighbours_A": {"Si": [2.44, 2.62, 2.64, 2.73, 2.74, 2.83], "Ni": [2.46, 2.64, 2.83, 2.85, 2.98]}, "next_atom_beyond_those_A": 3.43, "Voronoi_volume_A3": 16.8, "from_the_nearest_Si_site_A": 1.0, "Bader_charge_e": 1.12}, "emptiest_Si_site_before_it_was_emptied": {"height_A": 1.16, "neighbours_A": {"Ni": [2.29, 2.35, 2.35], "Si": [2.47, 2.52, 2.66, 2.71]}, "next_atom_beyond_those_A": 2.92, "Voronoi_volume_A3": 16.0}, "nearest_atom_to_that_site_now_A": 2.19, "Nb_to_that_A": 2.44, "host_atoms_well_off_their_sites": 1, "over_the_lowest_form_eV": {"r²SCAN": 1.44}}], "main_hops": [{"hop": 1, "between_forms": ["one that isn't listed", "one that isn't listed"], "atoms_that_move_A": [["Si", 1.87], ["Nb", 1.75]], "Nb_at_the_top": {"height_A": 0.4, "neighbours_A": {"Si": [2.51, 2.62, 2.79, 2.95, 2.98, 3.16], "Ni": [2.73, 2.76, 3.02, 3.03, 3.07]}, "next_atom_beyond_those_A": 3.44, "Voronoi_volume_A3": 18.6, "Bader_charge_e": 1.15}, "top_over_the_lowest_form_eV": {"r²SCAN": 1.9}}, {"hop": 2, "between_forms": ["one that isn't listed", "one that isn't listed"], "atoms_that_move_A": [["Nb", 2.26]], "Nb_at_the_top": {"height_A": 0.04, "neighbours_A": {"Si": [2.41, 2.44, 2.69, 2.84, 2.95], "Ni": [2.53, 2.78, 2.91]}, "next_atom_beyond_those_A": 3.1, "Voronoi_volume_A3": 17.4, "Bader_charge_e": 1.01}, "top_over_the_lowest_form_eV": {"r²SCAN": 1.96}}, {"hop": 3, "between_forms": ["B", "C"], "atoms_that_move_A": [["Nb", 2.27]], "Nb_at_the_top": {"height_A": 0.04, "neighbours_A": {"Si": [2.41, 2.6, 2.79, 2.81], "Ni": [2.6, 2.79, 2.99, 3.03]}, "next_atom_beyond_those_A": 3.14, "Voronoi_volume_A3": 18.7, "Bader_charge_e": 1.08}, "top_over_its_two_ends_eV": {"r²SCAN": [1.56, 1.25]}, "top_over_the_lowest_form_eV": {"r²SCAN": 1.99}}, {"hop": 4, "between_forms": ["one that isn't listed", "D"], "atoms_that_move_A": [["Si", 2.28], ["Nb", 2.01]], "Nb_at_the_top": {"height_A": 0.96, "neighbours_A": {"Si": [2.55, 2.56, 2.64, 2.83, 2.88, 2.88], "Ni": [2.58, 2.59, 2.79, 2.9]}, "next_atom_beyond_those_A": 3.19, "Voronoi_volume_A3": 16.3, "Bader_charge_e": 1.17}, "top_over_the_lowest_form_eV": {"r²SCAN": 2.15}}, {"hop": 5, "between_forms": ["one that isn't listed", "one that isn't listed"], "atoms_that_move_A": [["Si", 2.55], ["Si", 1.99]], "Si_at_the_top": {"height_A": 1.57, "neighbours_A": {"Ni": [2.23, 2.33], "Si": [2.43, 2.48]}, "next_atom_beyond_those_A": 2.76, "Voronoi_volume_A3": 16.1, "Bader_charge_e": 0.31}, "top_over_the_lowest_form_eV": {"r²SCAN": 2.15}}, {"hop": 6, "between_forms": ["E", "D"], "atoms_that_move_A": [["Si", 2.89], ["Nb", 1.47], ["Ni", 1.02]], "Nb_at_the_top": {"height_A": 0.08, "neighbours_A": {"Ni": [2.42, 2.56, 2.77, 2.93, 2.97], "Si": [2.51, 2.56, 2.69, 2.76, 2.91, 3.02]}, "next_atom_beyond_those_A": 3.49, "Voronoi_volume_A3": 16.1, "Bader_charge_e": 1.16}, "top_over_its_two_ends_eV": {"r²SCAN": [0.74, 1.36]}, "top_over_the_lowest_form_eV": {"r²SCAN": 2.18}}], "lowest_route_along_[001]": {"hops_in_a_repeat": 13, "repeat_A": {"[001]": 5.39, "[1-30]": 0.0}, "highest_hop": 3, "migration_barrier_eV": {"r²SCAN": 1.99, "PBEsol": 1.76, "RPBE": 1.98}}, "lowest_route_along_[1-30]": {"hops_in_a_repeat": 24, "repeat_A": {"[001]": 0.0, "[1-30]": 8.52}, "highest_hop": 6, "migration_barrier_eV": {"r²SCAN": 2.18, "PBEsol": 2.06, "RPBE": 2.05}}}], "result": {"in the perfect crystal": {"migration_barrier_eV": {"r²SCAN": 1.75, "PBEsol": 1.55, "RPBE": 1.63}}, "along [001]": {"migration_barrier_eV": {"r²SCAN": 1.99, "PBEsol": 1.76, "RPBE": 1.98}}, "along [1-30]": {"migration_barrier_eV": {"r²SCAN": 2.18, "PBEsol": 2.06, "RPBE": 2.05}}, "easiest_top_over_the_lowest_state_in_the_perfect_crystal_eV": {"r²SCAN": 1.36, "PBEsol": 1.03, "RPBE": 1.19}, "easiest_direction_less_the_perfect_crystal_eV": {"r²SCAN": 0.23, "PBEsol": 0.21, "RPBE": 0.35}, "with_the_segregation_energy_counted": {"about": "That difference plus the segregation energy is the change in the activation energy of the flux that this defect carries, while it's dilute and in equilibrium with the perfect crystal. A strongly bound one soon fills its sites, and then gains less. Another defect may carry more."}, "log10_rates": {"about": "The common logarithm of (kT/h) exp(−E/kT), per second, with that migration barrier as E. The prefactor is assumed, and entropies and correlation are left out, so it may be off by a few powers of ten. It's for a defect that is already there.", "at_100_C": {"easiest direction": {"r²SCAN": -14.0, "PBEsol": -10.9, "RPBE": -13.9, "spread": 3.1}, "perfect crystal": {"r²SCAN": -10.7, "PBEsol": -8.0, "RPBE": -9.1, "spread": 2.7}}, "at_400_C": {"easiest direction": {"r²SCAN": -1.8, "PBEsol": -0.0, "RPBE": -1.7, "spread": 1.8}, "perfect crystal": {"r²SCAN": 0.0, "PBEsol": 1.5, "RPBE": 0.9, "spread": 1.5}}}}, "structures": {"of": "Nb in place of Si, with one Si vacancy, at the boundary, relaxed in r²SCAN", "cell_A": [[5.3861, 8.5162, 0.0], [-5.3861, 8.5162, 0.0], [0.0, 0.0, 24.5604]], "boundary_at_z_A": 12.28, "symbols": "Ni Ni Ni Ni Ni Ni Ni Ni Ni Ni Si Si Si Si Si Si Si Si Si Si Si Si Si Si Si Si Ni Ni Ni Ni Ni Ni Ni Ni Ni Ni Ni Ni Ni Ni Ni Ni Ni Ni Ni Ni Ni Ni Ni Ni Ni Ni Ni Ni Ni Ni Ni Ni Ni Ni Ni Ni Ni Ni Ni Ni Ni Ni Ni Ni Ni Ni Si Si Si Si Si Si Si Si Si Si Si Si Si Si Si Si Si Si Si Si Si Si Si Si Si Si Si Si Si Si Si Si Si Si Si Si Si Si Si Si Si Si Si Si Si Si Si Si Si Si Si Si Si Si Si Si Si Si Si Si Si Si Si Si Si Si Si Si Si Si Si Si Si Si Si Si Si Si Si Si Si Si Si Si Si Si Si Si Si Si Si Si Si Si Nb", "lowest_form_A": [[2.83, 5.17, 0.98], [0.07, 2.16, 1.95], [5.24, 6.17, 22.59], [2.83, 0.36, 23.68], [1.24, 7.05, 24.38], [2.83, 13.69, 0.98], [0.07, 10.68, 1.95], [5.24, 14.68, 22.59], [2.83, 8.87, 23.68], [1.24, 15.56, 24.38], [1.49, 0.48, 1.1], [3.96, 0.62, 1.16], [1.39, 1.93, 22.72], [4.0, 2.03, 22.74], [3.91, 4.52, 23.6], [1.41, 4.79, 23.68], [4.14, 7.03, 24.36], [0.13, 2.95, 24.47], [1.49, 9.0, 1.1], [3.96, 9.14, 1.16], [1.39, 10.44, 22.72], [4.0, 10.54, 22.74], [3.91, 13.04, 23.6], [1.41, 13.3, 23.68], [4.14, 15.54, 24.36], [0.13, 11.46, 24.47], [2.78, 8.32, 3.02], [0.09, 5.73, 3.66], [2.78, 3.23, 4.5], [0.08, 0.64, 5.45], [2.79, 6.59, 6.27], [0.06, 4.05, 7.0], [2.81, 1.47, 7.88], [0.08, 7.44, 8.75], [2.72, 4.85, 9.53], [0.14, 2.32, 10.29], [2.58, 8.12, 11.43], [5.33, 0.84, 12.48], [2.55, 3.37, 13.24], [5.18, 6.19, 14.33], [2.63, 0.2, 15.24], [5.32, 2.76, 15.9], [2.57, 5.29, 16.82], [5.29, 7.88, 17.7], [2.65, 1.94, 18.54], [5.31, 4.48, 19.26], [2.59, 7.08, 20.2], [5.35, 1.12, 21.05], [2.62, 3.7, 21.83], [2.77, 16.84, 3.03], [0.09, 14.24, 3.66], [2.77, 11.73, 4.52], [0.1, 9.15, 5.44], [2.76, 15.09, 6.28], [0.09, 12.54, 7.04], [2.77, 9.98, 7.99], [0.08, 15.93, 8.81], [2.8, 13.39, 9.61], [0.07, 10.97, 10.46], [2.89, 16.85, 11.32], [4.42, 9.85, 12.21], [2.72, 11.93, 13.37], [5.32, 14.71, 14.3], [2.6, 8.68, 15.26], [5.32, 11.24, 15.98], [2.64, 13.85, 16.82], [5.3, 16.42, 17.7], [2.62, 10.47, 18.52], [5.3, 13.01, 19.29], [2.58, 15.6, 20.2], [5.35, 9.64, 21.04], [2.61, 12.22, 21.84], [1.44, 6.65, 2.03], [4.09, 6.66, 2.14], [4.1, 4.0, 2.63], [1.47, 4.01, 2.64], [1.41, 1.51, 3.7], [4.14, 1.52, 3.72], [1.42, 7.43, 4.6], [4.15, 7.45, 4.63], [1.44, 4.9, 5.33], [4.13, 4.89, 5.34], [4.12, 2.35, 6.2], [1.45, 2.35, 6.2], [4.12, 8.3, 7.16], [1.45, 8.3, 7.13], [4.14, 5.71, 7.93], [1.39, 5.74, 7.89], [1.42, 3.16, 8.66], [4.13, 3.17, 8.76], [1.5, 0.59, 9.61], [4.19, 0.69, 9.71], [3.95, 6.6, 10.41], [1.36, 6.53, 10.46], [1.43, 3.93, 11.3], [3.86, 3.95, 11.28], [1.4, 1.46, 12.02], [3.91, 7.93, 13.36], [1.34, 7.81, 13.38], [3.94, 1.71, 14.16], [1.26, 1.82, 14.35], [1.27, 4.41, 14.96], [3.79, 4.48, 15.04], [3.95, 7.0, 15.99], [1.24, 7.0, 15.98], [3.99, 1.09, 16.81], [1.28, 1.03, 16.88], [3.97, 3.61, 17.58], [1.26, 3.6, 17.63], [1.26, 6.2, 18.5], [3.93, 6.18, 18.49], [1.27, 0.24, 19.37], [3.98, 0.25, 19.39], [1.28, 2.82, 20.19], [3.99, 2.81, 20.19], [3.95, 5.36, 20.96], [1.25, 5.36, 21.0], [3.97, 7.95, 21.88], [1.31, 7.91, 22.08], [1.44, 15.17, 2.04], [4.08, 15.19, 2.14], [4.1, 12.51, 2.64], [1.47, 12.52, 2.65], [1.41, 10.02, 3.7], [4.13, 10.03, 3.72], [1.4, 15.95, 4.6], [4.14, 15.96, 4.64], [1.43, 13.4, 5.35], [4.11, 13.41, 5.32], [4.09, 10.85, 6.24], [1.45, 10.85, 6.25], [4.13, 16.81, 7.11], [1.43, 16.8, 7.12], [4.13, 14.24, 7.94], [1.42, 14.22, 7.96], [1.43, 11.7, 8.8], [4.13, 11.7, 8.73], [1.38, 9.19, 9.8], [4.05, 9.12, 9.86], [4.11, 15.14, 10.46], [1.56, 15.17, 10.52], [4.06, 12.16, 11.47], [1.64, 12.45, 11.34], [5.31, 14.04, 12.22], [3.85, 16.36, 13.37], [0.01, 14.48, 12.15], [3.96, 10.34, 14.33], [1.32, 10.21, 14.17], [1.41, 13.07, 15.06], [3.97, 12.96, 15.03], [3.97, 15.53, 15.95], [1.24, 15.55, 15.89], [3.96, 9.57, 16.85], [1.25, 9.6, 16.83], [3.97, 12.14, 17.61], [1.27, 12.14, 17.58], [1.28, 14.72, 18.48], [3.95, 14.73, 18.5], [1.27, 8.77, 19.36], [3.97, 8.76, 19.38], [1.27, 11.34, 20.19], [3.98, 11.33, 20.19], [3.94, 13.88, 20.97], [1.25, 13.87, 20.98], [3.97, 16.46, 21.88], [1.31, 16.42, 22.08], [5.36, 3.62, 13.2]], "top_of_the_easiest_route_A": [[2.83, 5.17, 0.98], [0.07, 2.16, 1.95], [5.24, 6.17, 22.59], [2.83, 0.36, 23.68], [1.24, 7.05, 24.38], [2.83, 13.69, 0.98], [0.07, 10.68, 1.95], [5.24, 14.68, 22.59], [2.83, 8.87, 23.68], [1.24, 15.56, 24.38], [1.49, 0.48, 1.1], [3.96, 0.62, 1.16], [1.39, 1.93, 22.72], [4.0, 2.03, 22.74], [3.91, 4.52, 23.6], [1.41, 4.79, 23.68], [4.14, 7.03, 24.36], [0.13, 2.95, 24.47], [1.49, 9.0, 1.1], [3.96, 9.14, 1.16], [1.39, 10.44, 22.72], [4.0, 10.54, 22.74], [3.91, 13.04, 23.6], [1.41, 13.3, 23.68], [4.14, 15.54, 24.36], [0.13, 11.46, 24.47], [2.78, 8.33, 3.02], [0.08, 5.73, 3.66], [2.78, 3.23, 4.52], [0.09, 0.65, 5.45], [2.77, 6.59, 6.26], [0.07, 4.05, 7.03], [2.78, 1.49, 7.93], [0.03, 7.49, 8.71], [2.76, 4.9, 9.57], [0.14, 2.32, 10.43], [2.69, 8.21, 11.37], [4.1, 1.52, 12.07], [2.66, 3.32, 13.43], [5.35, 6.19, 14.27], [2.57, 0.16, 15.23], [5.37, 2.7, 15.97], [2.61, 5.29, 16.77], [5.3, 7.88, 17.69], [2.64, 1.94, 18.52], [5.31, 4.48, 19.27], [2.58, 7.07, 20.2], [5.35, 1.12, 21.06], [2.62, 3.7, 21.83], [2.77, 16.84, 3.02], [0.08, 14.24, 3.65], [2.77, 11.74, 4.51], [0.09, 9.17, 5.42], [2.75, 15.11, 6.25], [0.1, 12.57, 7.03], [2.81, 9.99, 7.93], [0.07, 15.93, 8.78], [2.85, 13.38, 9.57], [0.14, 10.93, 10.33], [2.72, 16.61, 11.38], [5.1, 9.44, 12.58], [2.72, 11.95, 13.28], [5.32, 14.84, 14.27], [2.62, 8.69, 15.27], [5.32, 11.3, 15.94], [2.62, 13.8, 16.8], [5.27, 16.39, 17.73], [2.65, 10.45, 18.55], [5.31, 12.99, 19.28], [2.58, 15.59, 20.21], [5.36, 9.63, 21.05], [2.61, 12.22, 21.83], [1.43, 6.65, 2.03], [4.08, 6.67, 2.14], [4.1, 4.0, 2.64], [1.47, 4.01, 2.64], [1.41, 1.52, 3.71], [4.13, 1.52, 3.72], [1.4, 7.44, 4.58], [4.15, 7.46, 4.63], [1.43, 4.89, 5.34], [4.12, 4.9, 5.34], [4.11, 2.35, 6.23], [1.44, 2.36, 6.25], [4.13, 8.29, 7.14], [1.44, 8.32, 7.09], [4.12, 5.72, 7.93], [1.41, 5.73, 7.89], [1.42, 3.2, 8.8], [4.1, 3.21, 8.76], [1.44, 0.58, 9.64], [4.1, 0.65, 9.76], [4.06, 6.57, 10.5], [1.37, 6.66, 10.24], [3.8, 3.81, 11.42], [1.77, 1.82, 11.89], [3.86, 7.75, 13.44], [1.43, 7.82, 13.42], [4.02, 1.8, 14.33], [1.19, 1.79, 14.29], [1.26, 4.5, 14.88], [3.97, 4.42, 15.01], [3.99, 6.98, 15.96], [1.24, 7.01, 16.01], [3.97, 1.04, 16.83], [1.25, 1.07, 16.85], [3.97, 3.61, 17.58], [1.28, 3.62, 17.61], [1.28, 6.18, 18.48], [3.94, 6.19, 18.48], [1.27, 0.24, 19.37], [3.96, 0.24, 19.4], [1.28, 2.82, 20.18], [3.99, 2.81, 20.19], [3.95, 5.36, 20.96], [1.25, 5.35, 21.0], [3.97, 7.94, 21.87], [1.31, 7.9, 22.08], [1.44, 15.17, 2.03], [4.08, 15.18, 2.14], [4.1, 12.51, 2.64], [1.47, 12.52, 2.64], [1.42, 10.04, 3.69], [4.13, 10.04, 3.72], [1.39, 15.96, 4.59], [4.14, 15.97, 4.62], [1.43, 13.41, 5.33], [4.11, 13.42, 5.35], [4.12, 10.87, 6.23], [1.45, 10.86, 6.22], [4.08, 16.84, 7.09], [1.43, 16.82, 7.12], [4.13, 14.26, 7.92], [1.44, 14.24, 7.94], [1.47, 11.73, 8.73], [4.18, 11.68, 8.82], [1.45, 9.15, 9.6], [4.14, 9.14, 9.8], [4.25, 14.97, 10.64], [1.45, 15.03, 10.47], [0.02, 13.96, 12.2], [1.65, 12.46, 11.32], [1.13, 9.96, 12.11], [4.25, 12.54, 11.48], [3.92, 16.5, 13.34], [1.32, 16.4, 13.33], [3.98, 10.35, 14.29], [1.4, 10.43, 14.39], [1.34, 12.97, 14.96], [3.97, 13.03, 14.93], [3.96, 15.51, 15.95], [1.26, 15.5, 15.97], [3.99, 9.6, 16.84], [1.27, 9.54, 16.91], [3.97, 12.14, 17.61], [1.3, 12.12, 17.62], [1.28, 14.7, 18.48], [3.93, 14.69, 18.5], [1.26, 8.76, 19.39], [3.98, 8.75, 19.39], [1.28, 11.34, 20.18], [3.99, 11.32, 20.2], [3.95, 13.87, 20.97], [1.25, 13.86, 20.99], [3.97, 16.46, 21.88], [1.31, 16.42, 22.09], [1.74, 5.49, 12.32]]}, "run_times": ["search for forms and paths on the learned potential PET-MAD (167 atoms): 12,703 s on 16 vCPUs (AMD EPYC).", "r²SCAN relaxations of forms, paths and saddles in the DFT code, 40 runs (167 atoms): 13 to 84 s each on one H100.", "force constants on the learned potential PET-MAD, from which DFT's optimiser starts, 32 runs (167 atoms): 48 to 226 s each on 8 vCPUs (AMD EPYC, Intel Xeon).", "search for forms and paths on the learned potential PET-MAD, 18 runs (95 to 167 atoms): 3 to 3,450 s each on 8 vCPUs (AMD EPYC, Intel Xeon).", "r²SCAN relaxations of forms, paths and saddles in the DFT code, 5 runs (95 to 167 atoms): 285 to 5,155 s each on 8 vCPUs (AMD EPYC 9755).", "r²SCAN single point, with a search for lower electronic states, in the DFT code, 12 runs (95 to 167 atoms): 34 to 80 s each on one H100.", "PBEsol stresses of the perfect crystal, for its lattice, in the DFT code (3 atoms): 6 s on 16 vCPUs (AMD EPYC).", "PBEsol single point, with a search for lower electronic states, in the DFT code, 5 runs (167 atoms): 21 to 33 s each on one H100.", "RPBE stresses of the perfect crystal, for its lattice, in the DFT code (3 atoms): 6 s on 16 vCPUs (AMD EPYC).", "RPBE single point, with a search for lower electronic states, in the DFT code, 5 runs (167 atoms): 21 to 25 s each on one H100.", "r²SCAN single point, with a search for lower electronic states, in the DFT code (168 atoms): 42 s on one H200.", "PBEsol single point, with a search for lower electronic states, in the DFT code (168 atoms): 24 s on one H200.", "RPBE single point, with a search for lower electronic states, in the DFT code (168 atoms): 18 s on one H200.", "r²SCAN single point, with a search for lower electronic states, in the DFT code, 5 runs (95 to 96 atoms): 488 to 615 s each on 8 vCPUs (AMD EPYC, AMD EPYC 9755).", "r²SCAN single point, with a search for lower electronic states, in the DFT code, in which at least one calculation stopped for want of memory (95 atoms): 866 s on 8 vCPUs (AMD EPYC 9755).", "PBEsol single point, with a search for lower electronic states, in the DFT code, 3 runs (95 to 96 atoms): 209 to 240 s each on 8 vCPUs (AMD EPYC, AMD EPYC 9755).", "RPBE single point, with a search for lower electronic states, in the DFT code, 3 runs (95 to 96 atoms): 197 to 307 s each on 8 vCPUs (AMD EPYC, AMD EPYC 9755)."]}